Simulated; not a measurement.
{"formula": "Na3NpTi2S6", "space_group": "C2/m", "property": "band gap", "method": {"name": "HSE06, without phonons or spin–orbit coupling", "program": "dft", "known_error": "We have no test on such magnets, and in our tests on four magnetic dioxides of actinides HSE06 missed the measured gap by 0.3 eV on average."}, "notes": ["The least direct gap is taken within one spin.", "HSE06 can hold up moments and open a false gap in a compound that is really a metal, as many with one d electron or a mixed valence are.", "HSE06 with spin–orbit coupling isn't set up here for magnets.", "Spin–orbit coupling, which is left out, splits a partly filled f shell, and may change this gap markedly.", "Coordinates of k are in the reciprocal axes of the conventional cell.", "The remaining notes are on the crystal's structure and ground state.", "A partly filled 5f shell has several states in r²SCAN, and a calculation can end in one that is up to 0.1 eV per atom above the lowest, with another gap and another ranking of the magnetic orders.", "The ground state's moments on neptunium are the spins alone, without the orbital moments that spin–orbit coupling brings. The real moments on neptunium, and their order, may be quite different, or they may vanish.", "r²SCAN puts the filled 5f levels of neptunium too high and the empty ones too low, which can close a gap, and then makes its magnetic order unreliable.", "Without a U, r²SCAN can turn an insulating sulfide or selenide with moments into a metal, as r²SCAN did GaV₄S₈ in our tests, though most such metals had no gap in HSE06 either.", "r²SCAN can give a metal moments that are too large, or that the real one lacks, and can choose the wrong order."], "caution": "The crystal's structure or ground state is in some doubt; see the notes after the results.", "values": {"band_gap_eV": 0.81, "gap_type": "indirect", "valence_top_at": "Γ", "conduction_bottom_at": "zone-boundary point k = (0.5, 0.5, −0.5)", "least_direct_gap_eV": 0.92, "least_direct_gap_at": "zone-boundary point k = (0.5, 0.5, −0.5)", "band_gap_with_spin_orbit_eV": null}, "structure": {"cell": {"a": 6.504, "b": 11.298, "c": 6.957, "beta": 108.37}, "sites": [["Na", "2a", 0, 0, 0], ["Na", "4g", 0, 0.3379, 0], ["Np", "2d", 0, 0.5, 0.5], ["Ti", "4h", 0, 0.1684, 0.5], ["S", "4i", 0.215, 0, 0.7168], ["S", "8j", 0.2521, 0.3216, 0.7177]], "relaxed_in": "r²SCAN", "starting_structure": "a calculated one from the Alexandria database"}, "ground_state": {"method": "r²SCAN", "program": "dft", "energy_above_hull_meV_per_atom": 32, "band_gap_eV": 0.0, "band_gap_with_spin_orbit_eV": 0.0, "magnetic_order": "ferromagnetic", "kind_of_order_is_decided_in_this_method": false}, "notes_on_the_results": {"notes": ["Both edges belong to the majority spin.", "The structure was relaxed as a metal's, since r²SCAN leaves it no gap.", "The remaining notes are on the crystal's structure and ground state.", "The magnetic order is undecided, since the lowest states are too close to rank with confidence."]}, "run_times": {"this_property": ["HSE06 single point with band energies, 3 runs (12 atoms, 4×4×4 k-mesh, spin-polarised): from 11 min (bands at 9 k-points) to 12 min (bands at 8 k-points) on 16 vCPUs, summing to 35 min.", "PBEsol+U single point, 2 runs (12 atoms, 18 k-points, spin-polarised): 16 s to 2.9 min each on 4 vCPUs (Intel Xeon).", "PBEsol+U search for the lowest filling of the orbitals (12 atoms, 18 k-points, spin-polarised, light settings): 3.3 min on 4 vCPUs (Intel Xeon).", "Together these used 9.6 vCPU-hours."]}}